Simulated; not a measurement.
{"formula": "CuPtF6", "space_group": "P-1", "property": "vacancy", "of": {"defect": "Cu vacancy", "site": ["Cu", "1a", 0, 0, 0], "charge": 0}, "method": {"name": "r²SCAN supercell, relaxed in a fixed cell", "program": "dft", "known_error": "In 25 pure metals the vacancy's energy was 0.3 eV from the measured one on average and up to 1.1 eV off, and five vacancies other than O's in compounds with a gap were 0.2 to 1.1 eV too low; no alloy or metallic compound was checked, and of magnetic compounds only two oxides, whose O vacancies were 0.3 and 0.9 eV too high."}, "notes": ["It is in a ferromagnetic supercell of 112 atoms that repeats every 11.8 Å.", "In the compound the chemical potential of Cu is at most its element's, and wherever it is lower, the vacancy costs less by as much.", "Only the neutral defect was calculated, though in a crystal with a gap a charged one may cost less.", "An element's sites are numbered in the order in which the structure lists them.", "The values leave out spin–orbit coupling.", "The remaining notes are on the crystal's structure and ground state.", "r²SCAN can choose the wrong magnetic order, or give one to a crystal that really has none."], "caution": "Some of these results are doubtful; see the notes after them.", "structure": {"cell": {"a": 4.939, "b": 4.906, "c": 9.615, "alpha": 75.77, "beta": 75.9, "gamma": 60.15}, "sites": [["Cu", "1a", 0, 0, 0], ["Cu", "1h", 0.5, 0.5, 0.5], ["Pt", "2i", 0.2173, 0.2725, 0.2502], ["F", "2i", 0.053, 0.357, 0.8754], ["F", "2i", 0.1521, 0.7593, 0.6253], ["F", "2i", 0.1944, 0.5432, 0.3732], ["F", "2i", 0.2517, -0.0118, 0.1264], ["F", "2i", 0.4204, 0.7032, 0.8703], ["F", "2i", 0.4905, 0.9057, 0.3727]], "relaxed_in": "r²SCAN", "starting_structure": "a measured one from the Crystallography Open Database"}, "values": {"formation_energy_with_its_atom_put_in_its_element_eV": 4.5, "the_same_with_no_atom_moved_eV": 5.19, "element_as": "fcc Cu (space group Fm-3m)", "change_of_net_moment_muB": 1.0}, "ground_state": {"method": "r²SCAN", "program": "dft", "energy_above_hull_meV_per_atom": 0, "magnetic_order": "ferromagnetic", "kind_of_order_is_decided_in_this_method": false}, "notes_on_the_results": {"notes": ["Of the sites that DFT relaxed, the cheapest is Cu1.", "Relaxing moves the nearest atoms: 6 F by 0.01 to 0.17 Å outwards.", "The crystal's gap in r²SCAN is 0.83 eV, and the vacancy leaves 2.0 holes in the valence band or near it. Further empty levels lie down to about 0.2 eV under the conduction band.", "Many real oxides, nitrides and halides trap a hole on one or two anions beside a cation's vacancy, and a functional without exact exchange tends to spread it. So such a vacancy's empty levels may lie much deeper in the gap, and nothing here shows that it is a shallow acceptor.", "A learned potential (PET-OMat) gave DFT its first guesses, and found no other low minimum by pushing the atoms around this vacancy. Eight further starting structures for DFT had a new bond between two of the vacancy's anions. Those gave no clearly lower form. Also relaxed: Cu2, 0.07 eV higher (its largest move is F's 0.19 Å).", "The remaining notes are on the crystal's structure and ground state.", "The magnetic order is undecided, since the lowest states are too close to rank with confidence.", "Without a U, the gap in r²SCAN of a compound with moments on an open d shell can be several times too narrow."]}, "run_times": {"this_property": ["The learned potential PET-OMat, relaxations of a supercell with a vacancy (111 atoms, 2 defect positions): 90 s on 16 vCPUs (Intel Xeon).", "r²SCAN relaxation in a fixed cell, 11 runs (8 k-points, spin-polarised): from 85 s (112 atoms, 5 steps) to 5.2 min (111 atoms, 8 steps) on 16 vCPUs (AMD EPYC), summing to 44 min.", "r²SCAN single point, 16 runs (spin-polarised): from 12 s (16 atoms, 56 k-points) to 5.2 min (111 atoms, 36 k-points) on 16 vCPUs (AMD EPYC), summing to 29 min.", "Together these used 20 vCPU-hours.", "Its runs, timed or not, include those on the perfect crystal, but not any shared ones behind its element's energy."]}}